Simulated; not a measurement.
{"formula": "CsAg2IBr2", "space_group": "P2_1/m", "property": "band gap", "method": {"name": "HSE06, without phonons or spin–orbit coupling, but for the values that name the coupling", "program": "dft", "known_error": "In our tests on 80 compounds of Cu or Ag, HSE06 missed the measured gap by 0.35 eV on average, and was usually too narrow."}, "notes": ["The change that spin–orbit coupling makes to the gap is from HSE06 made self-consistent with it."], "values": {"band_gap_eV": 3.13, "gap_type": "direct", "valence_top_at": "Γ", "conduction_bottom_at": "Γ", "least_direct_gap_eV": 3.13, "band_gap_with_spin_orbit_eV": 2.98, "least_direct_gap_with_spin_orbit_eV": 2.98}, "structure": {"cell": {"a": 8.17, "b": 5.982, "c": 8.655, "beta": 108.31}, "sites": [["Cs", "2e", 0.1594, 0.25, 0.3352], ["Ag", "4f", 0.3934, 0.0005, 0.8315], ["I", "2e", 0.7108, 0.25, 0.9206], ["Br", "2e", 0.1002, 0.25, 0.7325], ["Br", "2e", 0.6228, 0.25, 0.43]], "relaxed_in": "r²SCAN+rVV10", "starting_structure": "a calculated one, made by putting other elements into a structure from the Materials Project or the Crystallography Open Database and relaxing it with the learned potential PET-OMat"}, "ground_state": {"method": "r²SCAN+rVV10", "program": "dft", "energy_above_hull_meV_per_atom": 0, "band_gap_eV": 2.42, "band_gap_with_spin_orbit_eV": 2.3, "magnetic_order": "none"}, "run_times": {"this_property": ["HSE06 single point with band energies (12 atoms, 24 k-points, bands at 4 k-points): 39 s on 16 vCPUs (Intel Xeon).", "HSE06 single point (12 atoms, 12 k-points): 27 s on 16 vCPUs (Intel Xeon).", "HSE06+SOC single point (12 atoms, 12 k-points): 2.1 min on 16 vCPUs (Intel Xeon).", "Together these used 51 vCPU-minutes."]}}